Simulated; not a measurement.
{"formula": "LaCo2Zn", "space_group": "R3m", "property": "magnetocrystalline anisotropy and orbital moments", "method": {"name": "r²SCAN with spin–orbit coupling, in the projected form, by second variation, summed by tetrahedra", "program": "dft", "known_error": "On 20 ferromagnetic metals in our tests, given their measured structures and orders, it had the measured easy direction for 16 and the anisotropy constant within a factor of two for 10, but another order can reverse its sign. r²SCAN has no unique form for spins that can tilt. On 60 random magnets with small cells, in the DFT code but with smearing, older PAW data and coarser k-meshes, the spin–orbit part in its multicollinear form, which we trust less, differed from the projected form's by a median of 21%, and had the other sign for 6. In the projected form, second variation came within 10% of self-consistent runs for 56 of the 58 of those that had both."}, "notes": ["The anisotropy is for 0 K, and includes the dipolar energy. We haven't tested the orbital moments against measurements.", "An element's sites are numbered as they come in the structure.", "The remaining notes are on the crystal's structure and ground state.", "r²SCAN puts the magnetic metals Cr, Fe and Co too low in energy beside many of their compounds, so one that has been made can seem unstable, most of all where that element is among its competing phases.", "r²SCAN can give a metal moments that are too large, or that the real one lacks, and can choose the wrong order."], "caution": "The crystal's structure or ground state is in some doubt; see the notes after the results.", "structure": {"cell": {"a": 4.078, "c": 15.748}, "sites": [["La", "3a", 0, 0, 0], ["Co", "3a", 0, 0, 0.1973], ["Co", "3a", 0, 0, 0.5221], ["Zn", "3a", 0, 0, 0.8064]], "relaxed_in": "r²SCAN", "starting_structure": "a calculated one from the Alexandria database"}, "values": {"anisotropy_constant_MJ_per_m3": -0.37, "anisotropy_energy_meV_per_magnetic_atom": -0.087, "easy_plane_at_right_angles_to": "c", "direction_is_clear_of_the_k_point_error": true, "field_that_turns_it_out_of_the_plane_T": 2.1, "spin_magnetisation_T": 0.45, "orbital_moments_μB": {"spins along c": {"La": -0.003, "Co1": 0.068, "Co2": 0.081, "Zn": -0.003}, "spins along a": {"La": -0.014, "Co1": 0.075, "Co2": 0.084, "Zn": 0.0}}}, "ground_state": {"method": "r²SCAN", "program": "dft", "energy_above_hull_meV_per_atom": 62, "magnetic_order": "ferromagnetic", "kind_of_order_is_decided_in_this_method": false}, "notes_on_the_results": {"notes": ["Spin–orbit coupling is added to the collinear state by second variation. In r²SCAN the spin moments within atomic spheres are La −0.10, Co1 1.73, Co2 1.79, Zn −0.03 μB.", "The spins lie in the plane at right angles to c. Along c they cost 0.087 meV per magnetic atom more, so K = −0.367 MJ/m³, to within about 0.059 from the k-points and how they are summed.", "In meV per magnetic atom, the energy along a less that along c is made of −0.040 from spin–orbit coupling in second variation with smearing, −0.018 from removing the smearing and −0.028 from the dipolar fields between the atoms (without a sample's shape). Half the change in each element's spin–orbit energy is La −0.091, Co +0.036, Zn +0.017. That splits what two elements cause together equally between them, and would add up to the first part if second order were exact.", "Orbital moments are means over a site's atoms, projected on orthogonalised (Löwdin) atomic orbitals, in second variation, and positive where parallel to the atom's spin.", "As a magnet it has no easy axis, and so no magnetic hardness.", "The dipolar part is summed over the spin density of the run without spin–orbit coupling. It leaves out each atom's field on itself, taking an atom to be all the points that lie nearest to it. With touching spheres as the atoms, it would be −0.031 meV per magnetic atom, in place of −0.028.", "In its projected form, r²SCAN sees the spin density only along the direction that is being tested, so a tilt of the spins away from that direction has no exchange field.", "The finest k-mesh has 5,400 points. The directions' energies are summed on it by tetrahedra, which have no smearing but converge more slowly with the k-mesh. The density, the spin and orbital moments and the elements' shares have a Gaussian smearing of 0.1 eV. The PAW data and the cutoff, of 561 eV, are the defaults of the DFT code.", "The remaining notes are on the crystal's structure and ground state.", "The crystal lies 62 meV per atom above another structure of this formula, one from Alexandria in space group Pmma.", "The magnetic order is undecided, since the lowest states are too close to rank with confidence."]}, "run_times": {"this_property": ["r²SCAN single point (4 atoms, 675 k-points, spin-polarised): 16 s on 4 vCPUs (Intel Xeon).", "NumPy and SciPy, dipolar sum over the spin density: 2 s on 4 vCPUs (Intel Xeon).", "r²SCAN single point with force-theorem magnetic anisotropy, continued from the converged state (4 atoms, 675 k-points, 5,400-point k-mesh for the non-self-consistent bands, spin-polarised): 99 s on 4 vCPUs (Intel Xeon).", "Together these used 7.8 vCPU-minutes."]}}